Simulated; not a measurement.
{"formula": "Y2Fe2CP2", "space_group": "C2/m", "property": "relaxed structure and formation energy", "method": {"name": "r²SCAN", "program": "dft", "known_error": "On magnetic metals in our tests, it missed measured formation enthalpies by 0.08 eV per atom and volumes by 2% on average. Its competing phases and elements may have used any of our builds. Put on one zero, their energies agreed within 0.13 meV per atom in nine of ten, but about one magnetic run in fifty ended in another state."}, "notes": ["A learned potential took the relaxation's first steps, and DFT finished it. No distortion of lower symmetry was looked for, except any that an order of spins or orbitals brings, so the crystal may be unstable against one.", "The hull is built from a list of measured and predicted phases of these elements, in the same method. Most of those were relaxed by a learned potential and then loosely by DFT, which in a few left the potential's cell as it was.", "In our tests the cohesive energies of 22 transition metals missed by 0.4 eV per atom on average, and a compound carries its elements' errors in proportion.", "The states at the Fermi level are averaged over about 0.1 eV.", "Our list of phases has no other structure of this formula, so none was compared.", "r²SCAN puts the magnetic metals Cr, Fe and Co too low in energy beside many of their compounds, so one that has been made can seem unstable, most of all where that element is among its competing phases. In our tests, the formation energies of CoSb, Co₂P, Zr₂Co, HfCo₂, FeGe, FeSi and Cr₃Si lay about 0.1 to 0.2 eV per atom above measured ones, but those of Pt's alloys with Cr or Fe (CrPt₃, FePt, FePt₃ and Fe₃Pt) lay about as far below.", "r²SCAN can give a metal moments that are too large, or that the real one lacks, and can choose the wrong order."], "caution": "Some of these results are doubtful; see the notes after them.", "values": {"formation_energy_eV_per_atom": -0.894, "energy_above_hull_meV_per_atom": 176, "cohesive_energy_eV_per_atom": 5.46, "band_gap_eV": 0.0, "states_at_fermi_level_per_eV_per_atom": 0.49, "unenhanced_sommerfeld_coefficient_mJ_per_K2_per_mol_of_atoms": 1.16, "density_g_per_cm3": 5.62, "volume_Å3_per_atom": 15.35, "magnetic_order": "antiferromagnetic", "kind_of_order_is_decided_in_this_method": true, "net_moment_μB_per_formula_unit": 0.0, "dimensions_of_bonding": 3, "is_polar": false, "nearest_neighbours_Å": {"Fe–C": 1.8, "Fe–P": 2.24, "Y–C": 2.54}, "neighbours": {"Y": "2 C at 2.54 Å (95° apart), 5 P (1 at 2.87, 2 at 2.95 and 2 at 3.09 Å), 6 Fe at 3.05 to 3.33 Å and 2 Y at 3.43 and 3.48 Å [1 more P at 3.62 Å]", "Fe": "1 C at 1.80 Å, 3 P (2 at 2.24 and 1 at 2.29 Å), 2 Fe at 2.76 Å and 6 Y at 3.05 to 3.33 Å [FeCP₃ tetrahedron, angles 105 to 114°]", "C": "2 Fe at 1.80 Å (180° apart) and 4 Y at 2.54 Å", "P": "3 Fe (2 at 2.24 and 1 at 2.29 Å) and 5 Y (1 at 2.87, 2 at 2.95 and 2 at 3.09 Å)"}, "lowest_mixture_of_other_formulas": [{"formula": "YP", "space_group": "Fm-3m", "share_of_atoms": 0.571, "formation_energy_eV_per_atom": -1.872, "structure_is_from": "the Materials Project"}, {"formula": "Fe", "share_of_atoms": 0.286}, {"formula": "C", "share_of_atoms": 0.143}], "energy_above_that_mixture_meV_per_atom": 176}, "structure": {"cell": {"a": 10.636, "b": 3.751, "c": 6.591, "beta": 125.21}, "sites": [["Y", "4i", 0.4407, 0, 0.697], ["Fe", "4i", 0.1935, 0, 0.0812], ["C", "2a", 0, 0, 0], ["P", "4i", 0.1797, 0, 0.722]], "relaxed_in": "r²SCAN", "before_relaxation": {"source": "a calculated one, made by putting other elements into a structure from the Materials Project or the Crystallography Open Database and relaxing it with the learned potential PET-OMat", "space_group": "C2/m", "cell": {"a": 10.447, "b": 3.768, "c": 6.548, "beta": 126.21}, "sites": [["Y", "4i", 0.4378, 0, 0.694], ["Fe", "4i", 0.1955, 0, 0.0789], ["C", "2a", 0, 0, 0], ["P", "4i", 0.1793, 0, 0.7218]]}}, "notes_on_the_results": {"notes": ["Through its 2 C and 5 P, Y shares faces with 3 Y, edges with 5 Y and 6 Fe, and corners with 6 Y and 7 Fe. Through its 1 C and 3 P, Fe shares edges with 6 Y and 2 Fe, and corners with 7 Y and 3 Fe (Fe–C/P–Fe 114 to 180°).", "The formation energy is relative to hcp Y (ferromagnetic in r²SCAN, unlike the real metal; the moments lower that metal by about 40 meV per Y atom), ferromagnetic bcc Fe, graphite and black P (measured enthalpies usually start from red P or else from white P, which lies higher).", "In its magnetic order, a distortion shifts atoms by up to 0.01 Å, which is averaged out in the structure that is given."]}, "run_times": {"relaxation_and_ground_state": ["r²SCAN single point, 5 runs (7 atoms): from 9 s (96 k-points, spin-polarised) to 29 s (360 k-points, spin-polarised, light settings) on 4 vCPUs (AMD EPYC), summing to 93 s.", "r²SCAN single point, 37 runs (spin-polarised): from 7 s (7 atoms, 432 k-points, light settings) to 61 s (14 atoms, 480 k-points) on 16 vCPUs (AMD EPYC), summing to 11 min.", "r²SCAN relaxation, 7 runs (spin-polarised): from 19 s (7 atoms, 360 k-points, 6 steps) to 62 s (28 atoms, 96 k-points, 8 steps) on 16 vCPUs (AMD EPYC), summing to 4.0 min.", "r²SCAN single point, 3 runs (14 atoms, spin-polarised, light settings): from 48 s (270 k-points) to 79 s (225 k-points) on 16 vCPUs (AMD EPYC), summing to 3.0 min.", "r²SCAN single point with band energies (14 atoms, 480 k-points, bands at 594 k-points, spin-polarised): 55 s on 16 vCPUs (AMD EPYC).", "Together these used 5.1 vCPU-hours."]}}